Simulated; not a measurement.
{"formula": "Y6FeAl2", "space_group": "P-62m", "property": "relaxed structure and formation energy", "method": {"name": "r²SCAN", "program": "dft", "known_error": "On magnetic metals in our tests, it missed measured formation enthalpies by 0.08 eV per atom and volumes by 2% on average. Its competing phases and elements may have used any of our builds. Put on one zero, their energies agreed within 0.13 meV per atom in nine of ten, but about one magnetic run in fifty ended in another state."}, "notes": ["A learned potential took the relaxation's first steps, and DFT finished it. No distortion of lower symmetry was looked for, except any that an order of spins or orbitals brings, so the crystal may be unstable against one.", "The hull is built from a list of measured and predicted phases of these elements, in the same method. Most of those were relaxed by a learned potential and then loosely by DFT, which in a few left the potential's cell as it was.", "In our tests the cohesive energies of 22 transition metals missed by 0.4 eV per atom on average, and a compound carries its elements' errors in proportion.", "The states at the Fermi level are averaged over about 0.1 eV.", "A label such as Y1 counts that element's sites, in the structure's order.", "The formation energy is relative to hcp Y (ferromagnetic in r²SCAN, unlike the real metal; the moments lower that metal by about 40 meV per Y atom), ferromagnetic bcc Fe and fcc Al.", "Our list of phases has no other structure of this formula, so none was compared.", "r²SCAN puts the magnetic metals Cr, Fe and Co too low in energy beside many of their compounds, so one that has been made can seem unstable, most of all where that element is among its competing phases. In our tests, the formation energies of CoSb, Co₂P, Zr₂Co, HfCo₂, FeGe, FeSi and Cr₃Si lay about 0.1 to 0.2 eV per atom above measured ones, but those of Pt's alloys with Cr or Fe (CrPt₃, FePt, FePt₃ and Fe₃Pt) lay about as far below.", "r²SCAN can give a metal moments that are too large, or that the real one lacks, and can choose the wrong order."], "structure": {"cell": {"a": 8.458, "c": 3.916}, "sites": [["Y", "3f", 0.4065, 0, 0], ["Y", "3g", 0.7567, 0, 0.5], ["Fe", "1a", 0, 0, 0], ["Al", "2d", "1/3", "2/3", 0.5]], "relaxed_in": "r²SCAN", "before_relaxation": {"source": "a calculated one from the Alexandria database", "space_group": "P-62m", "cell": {"a": 8.433, "c": 3.846}, "sites": [["Y", "3f", 0.3983, 0, 0], ["Y", "3g", 0.7568, 0, 0.5], ["Fe", "1a", 0, 0, 0], ["Al", "2d", "1/3", "2/3", 0.5]]}}, "values": {"formation_energy_eV_per_atom": -0.167, "energy_above_hull_meV_per_atom": 59, "cohesive_energy_eV_per_atom": 4.23, "band_gap_eV": 0.0, "states_at_fermi_level_per_eV_per_atom": 0.7, "unenhanced_sommerfeld_coefficient_mJ_per_K2_per_mol_of_atoms": 1.65, "density_g_per_cm3": 4.4, "volume_Å3_per_atom": 26.95, "magnetic_order": "ferrimagnetic", "kind_of_order_is_decided_in_this_method": true, "net_moment_μB_per_formula_unit": 1.24, "dimensions_of_bonding": 3, "is_polar": false, "nearest_neighbours_Å": {"Y–Fe": 2.84, "Y–Al": 3.23}, "neighbours": {"Y1": "4 Al at 3.23 Å, 1 Fe at 3.44 Å and 6 Y (2 at 3.55 and 4 at 3.58 Å)", "Y2": "2 Fe at 2.84 Å (87° apart), 2 Al at 3.27 Å and 8 Y (2 at 3.55, 2 at 3.56 and 4 at 3.58 Å)", "Fe": "9 Y (6 at 2.84 and 3 at 3.44 Å)", "Al": "9 Y (6 at 3.23 and 3 at 3.27 Å)"}, "shortest_distances_of_other_pairs_Å": {"Fe–Fe": 3.92, "Al–Al": 3.92}, "lowest_mixture_of_other_formulas": [{"formula": "Y2Al", "space_group": "Pnma", "share_of_atoms": 0.667, "formation_energy_eV_per_atom": -0.336, "structure_is_from": "the Materials Project"}, {"formula": "Y", "share_of_atoms": 0.193}, {"formula": "Y6Fe23", "space_group": "Fm-3m", "share_of_atoms": 0.14, "formation_energy_eV_per_atom": -0.017, "structure_is_from": "the Materials Project"}], "energy_above_that_mixture_meV_per_atom": 59}, "run_times": {"relaxation_and_ground_state": ["The learned potential PET-OMat, first guess at the structure, which DFT may not use (9 atoms): 6 s on 4 vCPUs (AMD EPYC).", "r²SCAN single point, 6 runs (9 atoms): from 13 s (250 k-points, light settings) to 59 s (468 k-points, spin-polarised) on 4 vCPUs (AMD EPYC), summing to 3.2 min.", "r²SCAN single point, 6 runs (spin-polarised): from 18 s (18 atoms, 5×5×5 k-mesh, light settings) to 2.6 min (36 atoms, 100 k-points) on 16 vCPUs (AMD EPYC), summing to 6.7 min.", "r²SCAN relaxation, 4 runs (spin-polarised): from 20 s (9 atoms, 250 k-points, 5 steps) to 67 s (36 atoms, 42 k-points, 5 steps) on 16 vCPUs (AMD EPYC), summing to 2.9 min.", "r²SCAN single point with band energies (9 atoms, 468 k-points, bands at 108 k-points, spin-polarised): 28 s on 16 vCPUs (AMD EPYC).", "Together these used 2.9 vCPU-hours."]}}